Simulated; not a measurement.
{"formula": "BaCaCr2O8", "space_group": "P-3m1", "property": "band gap", "method": {"name": "HSE06, without phonons or spin–orbit coupling, but for the values that name the coupling", "program": "dft", "known_error": "We have no test on chromates, and in our tests on 35 oxides of other early transition metals with wide gaps, HSE06 lay 1.0 eV above the measured edge of absorption on average."}, "notes": ["The chromate ion also absorbs light below this gap, by an excitation within the ion, so the gap is no edge of absorption."], "structure": {"cell": {"a": 5.599, "c": 7.658}, "sites": [["Ba", "1a", 0, 0, 0], ["Ca", "1b", 0, 0, 0.5], ["Cr", "2d", "1/3", "2/3", 0.2224], ["O", "2d", "1/3", "2/3", 0.0106], ["O", "6i", 0.1728, 0.8272, 0.291]], "relaxed_in": "r²SCAN", "starting_structure": "a calculated one from the Alexandria database"}, "values": {"band_gap_eV": 4.19, "gap_type": "direct", "valence_top_at": "Γ", "conduction_bottom_at": "Γ", "least_direct_gap_eV": 4.19, "band_gap_with_spin_orbit_eV": 4.19}, "ground_state": {"method": "r²SCAN", "program": "dft", "energy_above_hull_meV_per_atom": 41, "band_gap_eV": 3.05, "magnetic_order": "none"}, "notes_on_the_results": {"notes": ["Spin–orbit coupling doesn't change the gap in r²SCAN on this structure, and so is taken not to change HSE06's."]}, "run_times": {"this_property": ["HSE06 single point with band energies (12 atoms, 36 k-points, bands at 3 k-points): 15 s on 16 vCPUs (AMD EPYC).", "r²SCAN+SOC single point with band energies (12 atoms, 48 k-points, with a search for the band edges over many further k-points): 10 s on 16 vCPUs (AMD EPYC).", "Together these used 6.7 vCPU-minutes.", "Of these, the runs added for a study of the band edges with spin–orbit coupling (methods run: r²SCAN+SOC) used 2.7 vCPU-minutes.", "A calculation may also rest on runs that weren't added for it."]}}